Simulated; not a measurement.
{"formula": "Mg2CoRuSb2", "space_group": "Ibam", "property": "orbital make-up of the electronic states", "method": {"name": "r²SCAN, with Löwdin's projections of the states", "program": "our DFT code", "known_error": "In our tests on 61 crystals, our DFT code and VASP agreed within 0.05 eV on a centre and 1 point on a share nine times in ten, but another choice of orbitals often changes a share by 10 to 60% of itself, and typically moves a centre by 0.1 eV, or by 0.3 for an early metal's d and 0.7 for a metal's p."}, "notes": ["Our DFT code projects the states on free atoms' orbitals, made orthogonal by Löwdin's method, and our own script averages over energy, so counts and shares are approximate.", "A shell's centre is the mean energy of the middle 80% of its filled states, over all its element's atoms, and its marks are the means around their 10% and 90% points. Its count includes its share of the bonds, so a formally empty shell has one too.", "Energies are from the Fermi level, and states are counted down to −12 eV, or −17 for Sb 5s and Sb 5p. A shell may have gaps between its marks, so its centre is a mean and needn't be a level. Weight in a distant band can pull a mark far out, and the centre too.", "Densities of states are of both spins, and are converged to about 5%, except beside narrow peaks and in dips. Those at the Fermi level are averaged over about 0.1 eV, so beside a steep edge they take in its tail.", "The rest of the states lies in shells that aren't named, such as most elements' outer s, or in no orbital, as between the atoms. Most metals' empty p shells aren't projected on, so their neighbours' counts and shares take in part of that weight.", "These states are calculated without spin–orbit coupling, which would split Sb 5p.", "The remaining notes are on the crystal's structure and ground state.", "r²SCAN puts the magnetic metals Cr, Fe and Co too low in energy beside many of their compounds, so one that has been made can seem unstable, most of all where that element is among its competing phases.", "r²SCAN can give a metal moments that are too large, or that the real one lacks, and can choose the wrong order."], "caution": "The crystal's structure or ground state is in some doubt; see the notes after the results.", "values": {"filled_shells": {"Co 3d": {"electrons_per_atom": 8.1, "centre_eV": -1.69, "lower_mark_eV": -3.5, "upper_mark_eV": -0.6}, "Ru 4d": {"electrons_per_atom": 7.8, "centre_eV": -2.35, "lower_mark_eV": -4.7, "upper_mark_eV": -0.7}, "Sb 5s": {"electrons_per_atom": 1.7, "centre_eV": -10.17, "lower_mark_eV": -11.2, "upper_mark_eV": -6.0}, "Sb 5p": {"electrons_per_atom": 4.0, "centre_eV": -3.78, "lower_mark_eV": -5.8, "upper_mark_eV": -1.2}}, "states_at_the_fermi_level_per_eV_per_atom": 0.52, "mean_states_per_eV_per_atom_in_ranges_from_the_fermi_level": {"−1.5 to 0 eV": 0.87, "−0.3 to 0 eV": 0.59, "0 to 0.3 eV": 0.42, "0 to 1.5 eV": 0.46}, "shares_at_the_fermi_level_percent": {"Sb 5p": 30, "Ru 4d": 27, "Co 3d": 23, "Sb 5s": 2, "the rest": 19}, "states_at_the_fermi_level_per_eV_per_atom_of_its_element": {"Co 3d": 0.71, "Ru 4d": 0.85, "Sb 5s": 0.027, "Sb 5p": 0.47}}, "structure": {"cell": {"a": 5.987, "b": 12.379, "c": 6.104}, "sites": [["Mg", "8j", 0.2491, 0.3601, 0], ["Co", "4a", 0, 0, 0.25], ["Ru", "4b", 0.5, 0, 0.25], ["Sb", "8j", 0.2397, 0.1239, 0]], "relaxed_in": "r²SCAN", "starting_structure": "a calculated one from the Alexandria database"}, "ground_state": {"method": "r²SCAN", "program": "our DFT code", "energy_above_hull_meV_per_atom": 73, "magnetic_order": "antiferromagnetic", "kind_of_order_is_decided_in_this_method": false}, "notes_on_the_results": {"notes": ["Within 1.5 eV of the Fermi level the density of states, per eV and atom and averaged over about 0.1 eV, is highest (1.92) at the lower end of that range. Within 1.5 eV of the Fermi level it is lowest (0.30) at +0.75 eV.", "The remaining notes are on the crystal's structure and ground state.", "The magnetic order is undecided, since the lowest states are too close to rank with confidence."]}, "run_times": {"this_property": ["Our DFT code, r²SCAN single point with density of states (24 atoms, 7×7×7 k-mesh, 12×12×12 k-mesh for the density of states, spin-polarised): 5.8 min on 16 vCPUs (AMD EPYC)."]}}